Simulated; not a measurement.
{"formula": "CdIn2S4", "space_group": "Fd-3m", "property": "relaxed structure and ground state", "method": {"name": "PBE+D3", "program": "dft", "in_general": "The crystal is relaxed with density functional theory in a plane-wave PAW code, using PBE+D3, with spin. That is PBE, a GGA functional, with the D3(BJ) correction for dispersion forces. DFT starts from a learned potential's guess (PET-MAD or PET-OMat) where that lies near the starting structure, and from the starting structure too where the guess goes far. A few collinear magnetic orders are tried wherever a moment survives, and the relaxation keeps the starting symmetry unless such an order lowers it. All this is at 0 K, for perfectly ordered crystals, without zero-point energy, spin–orbit coupling or a Hubbard U.", "caveats": ["It is calculated as a normal spinel, with all the Cd on the tetrahedral sites. Real samples can be partly inverted."]}, "values": {"volume_Å3_per_atom": 23.06, "density_g_per_cm3": 4.84, "formation_energy_eV_per_atom": -0.655, "band_gap_eV": 1.23, "least_direct_gap_eV": 1.36, "magnetic_order": "none"}, "structure": {"origin_choice": 2, "cell": {"a": 10.89}, "sites": [["Cd", "8a", 0.125, 0.125, 0.125], ["In", "16d", 0.5, 0.5, 0.5], ["S", "32e", 0.2592, 0.2592, 0.2592]], "relaxed_in": "PBE+D3", "starting_structure": "a measured one from the Crystallography Open Database", "before_relaxation": {"space_group": "Fd-3m", "origin_choice": 2, "cell": {"a": 10.797}, "sites": [["Cd", "8a", 0.125, 0.125, 0.125], ["In", "16d", 0.5, 0.5, 0.5], ["S", "32e", 0.261, 0.261, 0.261]]}}, "measured": ["Measured at an unlisted temperature: a = 10.797 Å (Hahn and Klingler, Zeitschrift für anorganische und allgemeine Chemie, 1950; COD 9012323). The relaxed volume is 2.6% larger. In the measured cell, the relaxed fractional coordinates put every atom within 0.04 Å of its measured place."], "notes_on_the_results": {"notes": ["Relaxed CdIn₂S₄: space group Fd-3m, 14 atoms in the primitive cell, 23.06 Å³ per atom, 4.84 g/cm³", "Neighbours: Cd has 4 S at 2.53 Å [CdS₄ tetrahedron]. In has 6 S at 2.63 Å [InS₆ octahedron, angles 86 to 94°]. S has 1 Cd at 2.53 Å and 3 In at 2.63 Å. The shortest In–In distance is 3.85 Å.", "Formation energy: −0.655 eV per atom, from hcp Cd (space group P6_3/mmc), fcc In (space group Fm-3m, not its usual form) and orthorhombic S₈ (space group Fddd).", "Magnetism: no moments survive from a start with parallel spins.", "Band gap (PBE+D3): 1.23 eV, indirect, from a point near k = (0.59, 0.59, 0) to Γ. The least direct gap is 1.36 eV, at Γ. Here k is in the reciprocal axes of the conventional cell."]}, "run_times": {"this_calculation": ["PBE+D3 single point, 2 runs (14 atoms): 3 s (5×5×5 k-mesh) and 6 s (3×3×3 k-mesh, spin-polarised) on 4 vCPUs (AMD EPYC).", "PBE+D3 relaxation (14 atoms, 3×3×3 k-mesh, 4 steps): 9 s on 4 vCPUs (Intel Xeon).", "PBE+D3 single point with band energies, 3 runs (14 atoms, 3×3×3 k-mesh): from 3 s (bands at 9 k-points) to 4 s (bands at 11 k-points) on 4 vCPUs (AMD EPYC), summing to 11 s.", "s-dftd3, D3 dispersion energies at several volumes (14 atoms): 2 s on 4 vCPUs (AMD EPYC).", "Together these used 2.1 vCPU-minutes."]}}